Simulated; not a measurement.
{"material": "amorphous HfSiO₄", "defect": "Cd in place of Si", "method": "These results are calculated by density functional theory, in the hybrid HSE06 unless a key names another functional. The film is modelled by 6 periodic cells, with no surface, which were chosen from 8 for a low energy, a wide gap and few dangling bonds. First the learned potential PET-MAD-S 1.6 quenched them from the melt at about 70 K/ps, with springs to keep hot anions from pairing. r²SCAN then aged each by keeping whichever of over 100 local disturbances lowered it, and r²SCAN+rVV10 relaxed it to zero stress. Plain r²SCAN then relaxed its atoms once more. Each site is a random Si atom of a cell. The film only relaxes about the defect, and isn't melted or annealed with it, so an impurity that was there during growth may be bonded otherwise. Our plane-wave PAW DFT code relaxed each charge at fixed volume and spin, first in r²SCAN (500 eV) from distorted starts and from the neighbouring charges' structures, and then in HSE06 (450 eV) from the best of those, at Γ. Spin–orbit coupling and zero-point motion are left out. Charged cells have Kumagai and Oba's correction, and vertical levels that of Gake et al., both in our own code, with the film's dielectric constants from perturbation theory in r²SCAN, at Γ in one to three of its cells. A carrier that is trapped away from the defect gets a point charge of its own, even in a neutral cell. Where such a neutral has one pair and no spin, the defect's point charge is shifted by the dipole of the ions' moves. With a distant carrier the correction is rough, and can be off by more than the error stated below.", "known_error": "In our tests, mostly on vacancies, H and main-group guests in oxides and nitrides, a site's thermodynamic level in HSE06 moved by 0.05 eV in VASP at the same structures (root mean square), by 0.2 in a cell four times as large, and by 0.2 with 60% more starts, which moved a mean of six sites by 0.1. Most hardly moved, and a few by 1 eV or more. Those starts moved HSE06's vertical levels by 0.4 eV, and formation energies in both HSE06 and r²SCAN by 0.2, apart from two sites in Si₃N₄. Where we compared them, HSE06's gaps of such cells lay from about 1.5 eV under measured ones (SiO₂ and AlN) to about 1 over (Nb₂O₅), so whether a level near an edge is in a real film's gap isn't settled.", "check_against_measurements": "In HSE06, eleven vertical levels in amorphous oxides were 0.9 eV from measured absorption, photoemission and detrapping energies (root mean square), which misses our bar of 0.6, though an absorption also has the attraction that these leave out. The error in a change was 1.2 eV, against 2.1 for predicting none. HSE06's thermodynamic levels in two silicate glasses failed against redox potentials in melts: under 80% of pairs were in order, and changes were worse than predicting none. A melt compensates each charge and these cells don't, and the errors follow the defect's charge, by about 1 eV for each unit.", "definitions": "A level is the Fermi level at which two relaxed charges are equal in energy, whatever barrier lies between them. A vertical level keeps the atoms of its first charge, and has no attraction between electron and hole. Each method's edges are its own highest filled and lowest empty levels of the same cell with nothing added. They can be tail states, and they and the film's own traps can lie on the miscoordinated atoms that a fast quench leaves. U is the level at which a charge gains an electron less that at which it loses one. It is given only at sites where every carrier is on or beside the defect, and the spin on the Cd changes in both steps with no bond between anions made or broken, so its mean needn't be the difference of the mean levels. A carrier counts as spread if under about half of it lies in a sphere of 15 atoms' volume. So small a cell can't hold a shallow, hydrogen-like state. A state with no unpaired electron is spin-restricted. Some vertical levels' final states were also tried with two unpaired electrons, of parallel or opposed spins, and the lowest that is on or beside the defect counts. Each method has its own state of each charge, which is the lowest that it found before any correction, except that one with a spread carrier has to be 0.7 eV lower to count, and one with a carrier trapped elsewhere 0.5 eV. Charges that weren't tried can be lower, as the film itself can trap further carriers. A bond is any contact within 0.45 Å of the covalent radii's sum that no third atom bridges at over 80°. But two cations, or two anions, that have two N or O neighbours in common count as bonded only if they share a filled orbital near the gap. Formation energies have the Fermi level at the method's own valence edge, and exchange atoms with hcp Cd and Si. They leave out what the glass itself gained, where undoing the defect shows a gain. If the Cd held all the change, its formal valence would be the charge plus 4. An atom's spin or share is that in its Voronoi cell. Where a state lists contacts between the film's cations, two that have an N or O neighbour in common appear only if they share a filled orbital near the gap. A real bond can be missing from that list.", "charges_tried": ["0", "−1", "−2"], "site": "6 of 6", "place_angstrom": [1.84, 4.31, 10.87], "bonds_of_the_Si_that_was_there_in_r2scan": "O at 1.60, O at 1.62, O at 1.62, O at 1.64 Å", "the_host_cells_atoms_by_number_of_bonds_in_r2scan": {"Hf": {"5": 3, "6": 12, "7": 3}, "O": {"2": 36, "3": 36}, "Si": {"4": 18}}, "structure_before_relaxing_made_from_the_r2scan_host": {"lattice_angstrom": [[11.503, -0.005, 0.246], [-0.005, 11.708, -0.087], [0.246, -0.087, 11.244]], "positions_angstrom": {"Hf1": [4.73, 9.12, 5.4], "Hf2": [11.22, 11.03, 1.56], "Hf3": [3.26, 10.63, 8.06], "Hf4": [6.1, 2.56, 10.02], "Hf5": [11.15, 4.14, 5.41], "Hf6": [0.31, 0.24, 9.45], "Hf7": [7.0, 9.18, 3.42], "Hf8": [7.96, 3.81, 1.02], "Hf9": [5.01, 0.48, 4.88], "Hf10": [8.44, 10.36, 5.98], "Hf11": [10.75, 2.57, 1.66], "Hf12": [3.76, 6.9, 3.51], "Hf13": [0.2, 5.58, 2.58], "Hf14": [6.19, 4.19, 4.73], "Hf15": [1.15, 3.53, 7.86], "Hf16": [9.31, 4.44, 9.1], "Hf17": [8.78, 1.14, 3.91], "Hf18": [2.84, 3.65, 4.81], "O19": [5.08, 11.12, 8.54], "O20": [7.39, 2.62, 5.31], "O21": [8.07, 10.08, 10.47], "O22": [9.92, 3.2, 11.4], "O23": [4.56, 1.51, 2.3], "O24": [4.51, 2.45, 4.93], "O25": [8.38, 10.76, 4.04], "O26": [1.13, 10.72, 4.95], "O27": [1.14, 11.14, 7.56], "O28": [5.47, 7.88, 3.83], "O29": [8.85, 7.53, 6.06], "O30": [4.18, 7.17, 1.52], "O31": [2.45, 2.82, 10.64], "O32": [10.13, 10.99, 9.15], "O33": [10.37, 10.15, 6.42], "O34": [10.85, 6.95, 7.58], "O35": [1.98, 6.53, 2.33], "O36": [0.61, 4.25, 0.92], "O37": [5.68, 4.45, 6.58], "O38": [0.27, 2.0, 8.65], "O39": [9.81, 2.66, 5.28], "O40": [4.0, 8.75, 7.37], "O41": [4.64, 1.43, 10.72], "O42": [2.02, 6.72, 7.61], "O43": [6.63, 2.12, 0.71], "O44": [2.31, 2.56, 3.18], "O45": [0.53, 8.11, 9.31], "O46": [8.84, 2.58, 2.45], "O47": [6.76, 9.24, 5.72], "O48": [8.51, 5.93, 8.13], "O49": [2.34, 0.88, 1.07], "O50": [6.34, 3.58, 2.67], "O51": [1.36, 5.11, 4.4], "O52": [9.48, 10.23, 1.32], "O53": [10.56, 0.79, 2.93], "O54": [6.78, 1.02, 3.3], "O55": [6.97, 9.44, 1.51], "O56": [10.72, 6.71, 1.57], "O57": [3.85, 10.98, 6.02], "O58": [3.78, 7.14, 5.62], "O59": [7.65, 5.52, 4.67], "O60": [10.01, 5.72, 10.44], "O61": [7.64, 3.94, 10.27], "O62": [2.98, 5.41, 11.24], "O63": [4.44, 6.16, 8.07], "O64": [8.8, 0.68, 6.1], "O65": [1.87, 8.01, 0.22], "O66": [6.29, 0.24, 6.39], "O67": [1.07, 8.8, 6.71], "O68": [2.98, 0.01, 3.55], "O69": [2.47, 0.39, 9.62], "O70": [3.12, 4.03, 7.05], "O71": [11.27, 0.98, 0.4], "O72": [0.74, 10.19, 10.8], "O73": [3.01, 9.03, 3.99], "O74": [6.84, 1.36, 8.74], "O75": [4.89, 3.74, 9.03], "O76": [7.73, 10.74, 7.99], "O77": [4.26, 5.01, 4.05], "O78": [1.16, 2.95, 5.82], "O79": [8.34, 5.67, 1.42], "O80": [8.46, 7.83, 3.58], "O81": [10.28, 5.95, 4.47], "O82": [1.17, 4.69, 9.47], "O83": [10.96, 4.36, 7.49], "O84": [5.42, 10.47, 3.91], "O85": [8.8, 7.98, 0.19], "O86": [8.98, 8.61, 8.41], "O87": [11.08, 3.72, 3.33], "O88": [8.7, 2.96, 7.78], "O89": [1.09, 10.15, 2.43], "O90": [2.82, 9.36, 9.46], "Si91": [2.98, 1.28, 2.51], "Si92": [8.6, 2.3, 6.36], "Si93": [3.53, 7.18, 7.22], "Si94": [1.56, 8.88, 10.3], "Si95": [0.46, 10.25, 6.33], "Si96": [6.07, 2.03, 2.23], "Si97": [6.41, 0.03, 7.99], "Si98": [2.75, 6.85, 0.89], "Si99": [9.26, 7.24, 7.6], "Si100": [3.07, 1.34, 10.81], "Si101": [0.71, 7.64, 7.78], "Si102": [9.43, 6.55, 0.59], "Si103": [4.55, 4.57, 7.71], "Si104": [8.79, 6.67, 4.64], "Si105": [8.82, 10.08, 9.07], "Si106": [8.27, 9.43, 0.6], "Si107": [2.06, 10.32, 3.7], "Cd108": [1.84, 4.31, 10.87]}}, "gap_in_hse06_ev": 5.85, "gap_in_r2scan_ev": 4.68, "levels": [{"charges": "0/−1", "above_valence_edge_in_hse06_ev": 2.33, "below_conduction_edge_in_hse06_ev": 3.53, "above_valence_edge_in_r2scan_ev": 1.29, "notes_on_hse06": ["Here the spin changes on the atoms beside the Cd, and hardly on the Cd itself."]}, {"charges": "−1/−2", "above_valence_edge_in_hse06_ev": 1.47, "below_conduction_edge_in_hse06_ev": 4.39, "above_valence_edge_in_r2scan_ev": 0.76, "notes_on_hse06": ["Here the spin changes on the atoms beside the Cd, and hardly on the Cd itself."]}, {"charges": "0/−2", "above_valence_edge_in_hse06_ev": 1.9, "below_conduction_edge_in_hse06_ev": 3.96, "above_valence_edge_in_r2scan_ev": 1.03}], "vertical_levels": [{"from_charge": "−1", "to_charge": "0", "above_valence_edge_in_hse06_ev": 0.1, "below_conduction_edge_in_hse06_ev": 5.76}, {"from_charge": "−1", "to_charge": "−2", "above_valence_edge_in_hse06_ev": 4.08, "below_conduction_edge_in_hse06_ev": 1.77}], "states_in_hse06": [{"charge": "0", "unpaired_electrons": 0, "carriers": "on or beside the defect", "lowest_of_the_charges_tried_at_fermi_levels": "below 1.90 eV", "formation_energy_in_r2scan_ev": 8.36, "bonds_of_the_added_Cd": "O at 2.06, O at 2.16, O at 2.29, O at 2.36 Å", "new_bonds_between_anions": ["O82–O83 at 1.42 Å"], "other_minima": [{"uncorrected_energy_over_this_in_hse06_ev": 0.08, "unpaired_electrons": 0}, {"uncorrected_energy_over_this_in_hse06_ev": 1.05, "unpaired_electrons": 2, "carriers": "some trapped elsewhere in the film"}], "unpaired_electrons_tried_in_either_method": [0, 2], "starts": {"HSE06": 4, "r²SCAN": 27}, "largest_force_ev_per_angstrom": 0.018, "relaxed_positions_of_atoms_that_moved_over_0.15_angstrom": {"Hf5": [11.35, 3.99, 5.3], "Hf6": [0.21, 0.1, 9.4], "Hf7": [7.07, 9.11, 3.58], "Hf8": [7.82, 3.84, 1.21], "Hf9": [5.17, 0.49, 4.93], "Hf10": [8.38, 10.47, 6.1], "Hf13": [0.34, 5.44, 2.52], "Hf15": [1.36, 3.06, 7.83], "Hf16": [9.22, 4.34, 9.5], "O19": [5.06, 11.29, 8.57], "O20": [7.46, 2.63, 5.45], "O21": [7.91, 9.85, 10.51], "O22": [9.69, 3.17, 11.34], "O23": [4.53, 1.31, 2.19], "O24": [4.67, 2.45, 4.9], "O27": [1.13, 10.87, 7.59], "O29": [8.84, 6.98, 6.21], "O31": [2.07, 2.94, 9.81], "O32": [10.06, 10.74, 9.27], "O34": [10.76, 6.9, 7.94], "O35": [2.1, 6.41, 2.21], "O36": [0.35, 4.21, 0.94], "O37": [5.74, 4.58, 6.51], "O38": [0.11, 1.64, 8.22], "O40": [3.82, 8.81, 7.29], "O41": [4.38, 1.83, 10.66], "O44": [2.51, 2.65, 3.14], "O45": [0.76, 8.13, 9.37], "O48": [8.48, 5.91, 8.6], "O49": [2.14, 1.38, 0.88], "O51": [1.5, 5.04, 4.36], "O55": [6.99, 9.2, 1.64], "O56": [10.84, 6.78, 1.72], "O58": [3.61, 7.2, 5.54], "O59": [7.73, 5.36, 4.44], "O60": [10.34, 5.68, 10.64], "O61": [7.46, 4.08, 10.5], "O62": [3.0, 5.85, 10.84], "O63": [4.44, 6.26, 7.93], "O64": [8.88, 0.75, 6.26], "O65": [1.95, 8.28, 0.45], "O67": [0.86, 8.61, 6.59], "O68": [2.68, 0.01, 3.22], "O69": [2.39, 0.46, 9.51], "O71": [11.09, 0.96, 0.3], "O75": [5.05, 3.91, 8.97], "O76": [7.7, 10.81, 8.14], "O78": [1.36, 2.75, 5.76], "O79": [8.47, 5.64, 1.5], "O80": [8.57, 7.8, 3.81], "O81": [10.38, 5.77, 4.45], "O82": [-0.12, 4.37, 8.55], "O83": [11.52, 4.45, 7.38], "O86": [8.77, 8.59, 8.26], "O87": [11.26, 3.51, 3.39], "O88": [8.92, 3.12, 7.86], "O89": [0.81, 10.04, 2.48], "O90": [2.98, 9.49, 9.58], "Si91": [2.92, 1.35, 2.33], "Si92": [8.71, 2.36, 6.48], "Si94": [1.72, 8.98, 10.39], "Si98": [2.85, 6.96, 0.79], "Si99": [9.17, 7.08, 7.77], "Si100": [2.81, 1.69, 10.54], "Si102": [9.59, 6.55, 0.73], "Si104": [8.89, 6.47, 4.67], "Si105": [8.69, 9.95, 9.14], "Si106": [8.21, 9.29, 0.64], "Si107": [1.93, 10.32, 3.59], "Cd108": [1.09, 5.23, 10.39]}}, {"charge": "−1", "unpaired_electrons": 1, "carriers": "on or beside the defect", "formation_energy_in_r2scan_ev": 9.65, "correction_included_in_hse06_ev": 0.06, "bonds_of_the_added_Cd": "O at 2.07, O at 2.15, O at 2.16, O at 2.40 Å", "atoms_with_most_spin": [{"atom": "O82", "spin": 0.54, "from_the_added_atom_angstrom": 2.2, "bonds": "Hf at 2.04, Hf at 2.11, Cd at 2.15 Å"}, {"atom": "O83", "spin": 0.41, "from_the_added_atom_angstrom": 3.7, "bonds": "Hf at 1.98, Hf at 2.05 Å"}], "other_minima": [{"uncorrected_energy_over_this_in_hse06_ev": -0.42, "unpaired_electrons": 1, "carriers": "some trapped elsewhere in the film"}, {"uncorrected_energy_over_this_in_hse06_ev": 0.1, "unpaired_electrons": 1}], "unpaired_electrons_tried_in_either_method": [1], "starts": {"HSE06": 4, "r²SCAN": 19}, "largest_force_ev_per_angstrom": 0.039, "relaxed_positions_of_atoms_that_moved_over_0.15_angstrom": {"Hf1": [4.57, 9.21, 5.3], "Hf5": [11.35, 4.01, 5.31], "Hf6": [0.25, 0.1, 9.38], "Hf7": [7.04, 9.12, 3.59], "Hf8": [7.83, 3.83, 1.19], "Hf9": [5.26, 0.53, 4.98], "Hf10": [8.39, 10.48, 6.08], "Hf13": [0.32, 5.45, 2.5], "Hf15": [1.25, 3.14, 7.82], "Hf16": [9.3, 4.33, 9.45], "O21": [7.9, 9.9, 10.5], "O22": [9.7, 3.18, 11.34], "O23": [4.53, 1.3, 2.2], "O27": [1.17, 10.8, 7.61], "O29": [8.92, 7.11, 6.18], "O31": [2.13, 2.89, 9.74], "O32": [10.12, 10.69, 9.29], "O34": [10.78, 6.89, 8.01], "O35": [2.08, 6.43, 2.21], "O36": [0.35, 4.24, 0.9], "O38": [0.15, 1.56, 8.14], "O40": [3.81, 8.81, 7.26], "O41": [4.43, 1.79, 10.64], "O44": [2.51, 2.65, 3.13], "O45": [0.79, 8.11, 9.39], "O48": [8.48, 5.84, 8.46], "O49": [2.16, 1.4, 0.85], "O51": [1.51, 5.04, 4.32], "O55": [6.92, 9.43, 1.67], "O56": [10.78, 6.8, 1.72], "O57": [3.94, 11.13, 6.04], "O58": [3.58, 7.2, 5.52], "O59": [7.73, 5.38, 4.54], "O60": [10.16, 5.79, 10.66], "O61": [7.49, 4.08, 10.49], "O62": [2.95, 5.88, 10.82], "O63": [4.45, 6.26, 7.91], "O64": [8.93, 0.74, 6.19], "O65": [2.0, 8.32, 0.47], "O66": [6.48, 0.2, 6.49], "O67": [0.83, 8.57, 6.58], "O68": [2.6, 0.0, 3.15], "O71": [11.12, 0.96, 0.28], "O73": [2.96, 9.14, 3.88], "O75": [5.03, 3.9, 8.96], "O76": [7.77, 10.8, 8.14], "O78": [1.34, 2.75, 5.74], "O79": [8.42, 5.63, 1.6], "O80": [8.53, 7.79, 3.76], "O81": [10.37, 5.79, 4.41], "O82": [-0.12, 4.11, 8.99], "O83": [11.42, 4.45, 7.24], "O85": [8.74, 7.94, 0.37], "O86": [8.78, 8.54, 8.34], "O87": [11.24, 3.54, 3.33], "O88": [8.88, 3.05, 7.86], "O89": [0.74, 10.0, 2.5], "O90": [3.02, 9.45, 9.58], "Si91": [2.91, 1.35, 2.3], "Si94": [1.75, 8.98, 10.4], "Si95": [0.41, 10.11, 6.31], "Si97": [6.47, 0.09, 8.12], "Si98": [2.85, 6.95, 0.79], "Si99": [9.19, 7.07, 7.76], "Si100": [2.85, 1.67, 10.5], "Si102": [9.47, 6.58, 0.8], "Si104": [8.9, 6.5, 4.66], "Si105": [8.74, 9.92, 9.15], "Si106": [8.15, 9.39, 0.68], "Si107": [1.88, 10.32, 3.58], "Cd108": [1.01, 5.32, 10.37]}}, {"charge": "−2", "unpaired_electrons": 0, "lowest_of_the_charges_tried_at_fermi_levels": "above 1.90 eV", "formation_energy_in_r2scan_ev": 10.41, "correction_included_in_hse06_ev": 0.16, "bonds_of_the_added_Cd": "O at 2.14, O at 2.17, O at 2.30, O at 2.37, O at 2.39, O at 2.39 Å", "other_minima": [{"uncorrected_energy_over_this_in_hse06_ev": 0.08, "unpaired_electrons": 0}, {"uncorrected_energy_over_this_in_hse06_ev": 0.59, "unpaired_electrons": 0}], "unpaired_electrons_tried_in_either_method": [0], "starts": {"HSE06": 3, "r²SCAN": 11}, "largest_force_ev_per_angstrom": 0.044, "relaxed_positions_of_atoms_that_moved_over_0.15_angstrom": {"Hf1": [4.82, 9.41, 5.4], "Hf2": [11.23, 10.43, 1.4], "Hf3": [3.49, 10.73, 8.16], "Hf4": [6.11, 2.86, 10.13], "Hf5": [10.88, 3.86, 5.11], "Hf6": [0.43, -0.06, 9.44], "Hf7": [7.13, 9.29, 3.48], "Hf8": [8.59, 3.55, 0.63], "Hf9": [5.46, 0.83, 5.12], "Hf10": [8.44, 10.59, 6.13], "Hf11": [11.04, 2.0, 1.79], "Hf12": [3.85, 7.05, 3.6], "Hf13": [0.3, 5.75, 2.51], "Hf14": [5.96, 4.32, 4.92], "Hf15": [1.26, 3.11, 8.01], "Hf16": [9.47, 4.51, 8.64], "Hf17": [9.09, 1.11, 3.83], "Hf18": [2.66, 3.63, 4.88], "O19": [5.38, 10.93, 8.71], "O20": [6.65, 2.51, 5.81], "O21": [8.01, 9.52, 10.31], "O22": [10.57, 2.72, 11.28], "O24": [4.25, 2.41, 5.11], "O25": [8.48, 10.76, 4.15], "O26": [1.25, 10.83, 4.94], "O27": [1.35, 10.83, 7.59], "O28": [5.47, 8.18, 3.67], "O29": [9.16, 7.3, 5.87], "O30": [4.15, 6.62, 1.63], "O31": [2.15, 2.87, 9.94], "O32": [10.33, 10.48, 9.39], "O33": [10.43, 10.65, 6.45], "O34": [10.79, 7.01, 7.98], "O35": [1.95, 7.07, 2.67], "O36": [-0.11, 3.97, 1.85], "O37": [5.51, 4.76, 6.79], "O38": [0.16, 1.53, 8.4], "O39": [8.9, 3.12, 4.93], "O40": [3.6, 8.92, 7.17], "O41": [4.52, 1.81, 10.71], "O42": [1.95, 6.71, 6.79], "O43": [6.67, 2.48, 0.83], "O45": [1.33, 7.92, 8.94], "O46": [9.03, 2.21, 2.12], "O48": [8.43, 6.16, 8.23], "O49": [2.23, 1.48, 0.95], "O50": [6.0, 3.65, 3.03], "O51": [1.1, 4.87, 4.2], "O52": [9.58, 9.54, 1.01], "O53": [10.44, 0.11, 2.66], "O54": [6.9, 1.25, 3.41], "O57": [4.14, 11.27, 6.2], "O58": [4.3, 7.28, 5.65], "O59": [7.44, 5.6, 4.74], "O60": [9.88, 5.28, 10.73], "O61": [7.95, 3.71, 10.07], "O62": [2.02, 5.3, 12.13], "O63": [4.05, 6.38, 8.2], "O64": [8.82, 0.93, 5.94], "O65": [2.25, 7.8, 0.08], "O66": [6.63, 0.04, 6.62], "O67": [0.6, 8.73, 6.37], "O68": [2.76, -0.07, 3.07], "O70": [3.08, 3.99, 7.35], "O71": [11.44, 0.46, 0.4], "O72": [1.0, 9.8, 10.68], "O73": [3.11, 9.17, 4.09], "O74": [6.54, 1.56, 8.79], "O75": [4.96, 4.21, 9.32], "O76": [8.07, 11.13, 8.31], "O77": [4.03, 5.11, 4.32], "O78": [1.04, 2.99, 5.98], "O79": [8.46, 5.2, 1.69], "O81": [10.12, 5.67, 4.09], "O82": [0.06, 4.42, 8.7], "O83": [10.29, 4.58, 6.78], "O84": [5.56, 10.77, 4.06], "O85": [8.22, 7.44, 0.34], "O86": [8.86, 8.83, 7.87], "O87": [10.92, 2.11, 3.95], "O88": [8.56, 2.96, 7.69], "O89": [1.01, 9.77, 2.51], "O90": [3.35, 9.46, 9.65], "Si91": [3.02, 1.38, 2.4], "Si92": [8.23, 2.45, 6.24], "Si93": [3.46, 7.29, 7.02], "Si94": [2.06, 8.71, 10.16], "Si96": [6.08, 2.22, 2.35], "Si97": [6.57, 0.09, 8.24], "Si98": [2.63, 6.71, 1.16], "Si100": [2.96, 1.65, 10.62], "Si101": [0.76, 7.58, 7.48], "Si102": [9.25, 6.29, 0.79], "Si103": [4.41, 4.78, 7.93], "Si104": [8.74, 6.52, 4.48], "Si105": [8.9, 9.94, 9.07], "Si106": [8.13, 9.03, 0.54], "Cd108": [0.57, 4.44, 10.81]}}]}